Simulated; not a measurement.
{"formula": "TaNbSb4", "space_group": "Cm", "property": "optical response and colour of a metal", "method": {"name": "r²SCAN", "program": "dft", "known_error": "In our tests on 21 metals, its reflectance near 633 nm missed the measured one by 4 percentage points in the median, but by 19 to 28 in copper, TiN and AuAl₂, and in an earlier test by 38 in VN."}, "notes": ["The spectrum is that of independent particles, without local fields or spin–orbit coupling. The free electrons' damping isn't calculated, but taken as 0.1 eV. The transitions between bands are smeared by 0.1 eV, and their lifetimes, which would smooth peaks and dips, are left out.", "A reflectance is a flat surface's at normal incidence, and the colour is that of its mirror reflection in daylight. They and ε are means over polarisations. The film is free-standing and has that mean ε, and the sunlight is AM1.5G. The sphere is far smaller than the wavelength, and a value for a range is a mean over photon energy."], "caution": "Some of these results are doubtful; see the notes after them.", "structure": {"cell": {"a": 10.278, "b": 3.683, "c": 8.379, "beta": 120.27}, "sites": [["Ta", "2a", 0, 0, 0], ["Nb", "2a", 0.303, 0, 0.3801], ["Sb", "2a", 0.0031, 0, 0.6558], ["Sb", "2a", 0.3003, 0, 0.7257], ["Sb", "2a", 0.5562, 0, 0.2995], ["Sb", "2a", 0.7469, 0, 0.0803]], "relaxed_in": "r²SCAN", "starting_structure": "a calculated one from the Open Quantum Materials Database"}, "values": {"unscreened_plasma_energy_of_free_electrons_eV": null, "polarisation_of_plasmon_and_onset": "none, as they are those of the mean ε", "lowest_plasmon_eV": null, "interband_onset_eV": null, "reflectance_percent": {"450 nm": 51, "550 nm": 48, "633 nm": 49, "650 nm": 49}, "permittivity_at_633_nm": {"ε1": 18, "ε2": 20}, "interband_ε2": {"0.5 eV": 23, "0.75 eV": 20, "1 eV": 16, "1.25 eV": 15, "1.5 eV": 15, "2 eV": 20, "3 eV": 22, "5 eV": 15}, "colour_CIELAB": {"L*": 75, "a*": 1, "b*": -2, "C*": 2}, "sunlight_absorbed_by_an_opaque_piece_percent": 51, "daylight_through_a_10_nm_film_percent": 20, "width_of_hyperbolic_range_eV": 0.0, "absorption_of_a_small_sphere_in_water_um2_per_um3": {"400 to 700 nm": 7.3, "700 to 1350 nm": 2.8}, "mean_interband_ε2_from_800_to_2500_nm": 17}, "ground_state": {"method": "r²SCAN", "program": "dft", "energy_above_hull_meV_per_atom": 0, "magnetic_order": "none"}, "notes_on_the_results": {"notes": ["In this method it is a semimetal, whose few free carriers depend on how the Fermi level is smeared. Their plasma energy comes out about 1.4 eV (1.5 at 59° from a, 1.4 along b and 1.2 at 28° from c), which is too rough to count as a value, and the plasmon gets none either.", "Up to 8 eV, the mean ε₂ of the transitions between bands has local peaks of 23 at 2.7 eV and 24 at 3.6 eV. It is already over 1 at 0.3 eV, the lowest energy that is looked at, so no onset is given.", "At 633 nm, depending on the polarisation, the reflectance runs from 43 to 52%, a contrast of 9 points.", "The absorption of a small sphere of it in water has no strong, clear peak between 0.5 and 5 eV, but rises to 34 μm² per μm³ by 5 eV. The sphere's plasmon needs ε₁ near −3.5 and a small ε₂.", "From 3.82 eV to 4.21 eV, ε₁ is negative for one polarisation and positive for another, and that is the widest of several such stretches. But to count as hyperbolic it has to be larger in size than ε₂ in both, and no such range is 0.05 eV wide. Within that stretch it comes nearest at 3.98 eV, where ε is −3.0 + 25i perpendicular to the bc plane and 2.3 + 20i along c."]}, "run_times": {"this_property": ["r²SCAN single point with independent-particle optics (6 atoms, 480 k-points, 240-point k-mesh for the optics, 93 bands, k·p interpolation between the k-points): 1.8 min on 4 vCPUs (AMD EPYC)."]}}